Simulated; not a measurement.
{"material": "amorphous SiO₂/largely crystalline HfO₂ with an oxide layer of 75% Ca and 25% In", "family": "dipole layers between amorphous silica and largely crystalline hafnia", "design": {"dopant": "In", "codopant": "Ca", "share": 75}, "added_cations_1e14_per_cm2": {"Ca": 5.44, "In": 1.81}, "method": "Learned potentials made this structure. NEP89 quenched the two films, and PET-MAD relaxed them, and then, with every mass set to 25 u, melted the middle of the stack at 5000 K, held it at 3200 K for 4.5 ps, cooled it to 1400 K in 9 ps and then to 100 K, and relaxed it. r²SCAN at 500 eV (PAW, Γ point, dipole correction) then relaxed it for up to 12 steps, towards 0.12 eV/Å. Atoms tagged 0 stayed where the potentials put them, and those tagged 2 moved as one body. The undoped stacks' and crystalline oxides' values were calculated beforehand in the DFT code, with the same PAW files. A threshold shift is the vacuum step of a blank, which is the same stack with a layer of HfO₂, less this stack's.", "check_against_measurements": "This method missed its check: for six elements, differences between mean shifts were 0.32 V off, where 0.25 was allowed and predicting no change gives 0.44. That supports a large change's direction, and not its size. The other quantities are unchecked. No measured shift was compared for Ca. No measured shift was compared for In.", "limits": "There is no silicon channel, gate metal or fixed charge, and the layer was put at the interface by hand. The potentials have no explicit long-range electrostatics. PET-MAD's energies favour large dipoles more than r²SCAN's do, so it probably exaggerates differences between layers. The slab's free faces can set its gap. The melt's height is fixed by an assumed volume for each oxide, which the added thickness mostly repeats.", "note": "This is one small glass. Its step scatters from glass to glass by 0.6 to 1.2 V, depending on the layer, so only the mean of many is a prediction. A state's shares are as the DFT code divides it among the atoms, and another division would give other shares.", "zero_of_the_shifts": "The blank only adds HfO₂ to HfO₂, which should shift nothing, yet its vacuum step lies 0.26 ± 0.05 V from that of the stack with no layer, for an unknown cause. So the zero of these shifts is unsure by about that much, and those from the blank were mostly more negative than the measured ones.", "threshold_shift_of_all_cells_V": {"mean": -0.703, "standard_error": 0.071, "cells": 127, "mean_from_the_stack_with_no_layer": -0.442}, "r2SCAN": {"vacuum_step_hafnia_less_silica_eV": 0.288, "slab_gap_eV": 3.443, "highest_filled_state_shares": {"Si": 0.0, "O": 0.95, "Hf": 0.05, "Ca": 0.0, "In": 0.0}, "lowest_empty_state_shares": {"Si": 0.09, "O": 0.6, "Hf": 0.04, "Ca": 0.07, "In": 0.2}, "threshold_shift_V": -2.083, "largest_force_left_eV_per_angstrom": 1.251, "dopants": {"Ca": {"effective_coordination_number": 4.5, "oxygen_bond_angstrom": 2.345, "share_of_its_oxygens_on_Si": 0.67, "share_of_its_oxygens_on_Hf": 0.46}, "In": {"effective_coordination_number": 4.85, "oxygen_bond_angstrom": 2.128, "share_of_its_oxygens_on_Si": 0.45, "share_of_its_oxygens_on_Hf": 0.64}}, "Si_O_Si_bridges": 40, "oxygens_on_one_Si": 16, "O_O_bonds": 0}, "structure_from_the_learned_potentials": {"cell_angstrom": [10.5, 10.5, 29.0], "elements": "Si O O Si O O Si O O O O O O O O O O O Si Si O Si O O O O Si Si O O Si O O Si Si O Si O Si Si O O O O Si Si O O O O O O O Si Si O O O Si Si Si O O Si O O O Si O O O Si O O O O Hf O O O O Hf O O O O Hf O O O O O O Hf O Hf O O Hf O O O O Hf Hf Hf Hf Hf O Hf Hf Hf Hf O Hf Hf Hf O Hf O O O O Hf O Hf O O O O O O O O O O Hf O O Hf O Hf O O Ca O Ca O O In O In Ca O O Ca O Ca O Ca O", "tags": "00100110100011011001000010011011101100100111100001101101110010010111010111121121111211222212122221221222112121112122112211122111221212221122211211111111111111111", "positions_angstrom": [[9.808, 4.388, 6.245], [6.827, 3.411, 8.039], [7.018, 7.765, 12.207], [0.954, 9.727, 6.692], [6.502, 7.398, 5.696], [5.121, 6.665, 10.04], [2.994, 4.486, 9.422], [2.878, 5.903, 8.601], [8.576, 7.768, 10.042], [0.759, 0.532, 5.706], [5.803, 4.938, 6.248], [9.678, 7.114, 7.7], [5.577, 5.636, 12.489], [0.057, 2.136, 17.527], [9.866, 4.404, 7.859], [3.136, 8.193, 9.757], [0.545, 10.033, 11.308], [4.779, 7.23, 7.533], [6.358, 0.833, 6.68], [9.641, 0.315, 11.286], [8.28, 4.0, 5.85], [10.03, 7.358, 6.137], [0.396, 3.266, 5.752], [7.738, 0.859, 7.579], [6.136, 4.234, 10.464], [0.888, 8.255, 6.011], [6.811, 3.658, 6.442], [8.474, 8.3, 11.636], [2.423, 5.966, 14.8], [4.859, 0.7, 7.396], [10.486, 4.282, 9.332], [2.242, 8.455, 15.652], [7.275, 6.176, 14.408], [3.263, 0.778, 7.83], [5.794, 3.198, 9.265], [3.476, 4.953, 10.933], [3.914, 7.117, 8.876], [10.159, 9.804, 7.714], [9.968, 3.471, 18.363], [6.037, 6.415, 6.891], [4.265, 3.652, 8.857], [10.081, 4.047, 12.84], [5.743, 1.713, 9.894], [1.535, 3.778, 9.348], [5.066, 5.32, 10.967], [0.844, 1.93, 6.557], [7.196, 6.24, 8.05], [6.655, 10.052, 5.699], [10.175, 5.834, 5.57], [3.706, 2.367, 11.609], [9.396, 3.545, 10.316], [2.39, 1.992, 7.12], [1.98, 8.039, 13.077], [4.35, 1.246, 10.666], [7.415, 8.677, 6.093], [9.726, 7.82, 12.536], [0.001, 5.598, 10.462], [3.258, 0.942, 9.427], [9.21, 0.554, 8.226], [8.287, 7.394, 8.468], [9.45, 2.654, 13.476], [6.299, 2.237, 5.835], [8.869, 8.301, 5.449], [2.777, 7.488, 14.428], [10.222, 1.77, 7.757], [9.872, 1.533, 12.343], [6.762, 8.588, 16.244], [7.078, 6.252, 12.836], [7.6, 8.695, 7.736], [9.139, 0.699, 9.806], [2.43, 9.941, 7.36], [9.495, 4.707, 11.493], [6.068, 2.462, 19.12], [1.351, 0.037, 17.54], [6.276, 5.225, 19.873], [6.246, 8.91, 23.54], [6.274, 4.096, 17.83], [10.191, 2.322, 14.888], [2.748, 8.912, 23.542], [0.383, 4.714, 17.928], [7.42, 5.777, 17.539], [9.809, 9.574, 17.897], [10.064, 2.77, 19.828], [4.492, 6.507, 21.537], [0.61, 8.142, 18.396], [2.326, 6.449, 17.554], [4.491, 2.509, 23.114], [9.744, 6.471, 23.498], [0.994, 9.232, 21.728], [2.744, 3.658, 23.551], [6.285, 2.938, 16.256], [6.242, 1.216, 23.484], [4.845, 5.174, 15.566], [2.745, 10.347, 22.008], [0.987, 1.261, 21.529], [6.246, 10.347, 22.012], [4.49, 1.256, 21.528], [2.676, 0.068, 19.958], [9.746, 10.351, 22.014], [9.746, 8.914, 23.546], [9.657, 5.743, 19.872], [4.495, 9.23, 21.722], [7.995, 1.26, 21.532], [4.496, 7.763, 23.118], [1.158, 1.343, 19.382], [7.888, 1.492, 19.43], [0.992, 2.509, 23.118], [3.041, 4.924, 16.432], [6.239, 3.658, 23.541], [1.105, 6.285, 19.263], [7.812, 6.555, 19.42], [1.293, 1.589, 15.946], [7.997, 7.763, 23.119], [6.099, 7.773, 19.525], [6.243, 5.098, 22.017], [2.743, 5.098, 22.024], [4.353, 6.466, 19.343], [8.346, 3.242, 18.093], [0.995, 7.765, 23.123], [9.742, 1.219, 23.489], [2.706, 5.279, 19.979], [9.791, 0.126, 19.71], [2.546, 3.044, 15.887], [9.744, 5.101, 22.025], [7.998, 6.509, 21.536], [2.648, 8.675, 17.763], [4.574, 7.747, 17.515], [6.357, 0.065, 19.853], [7.995, 3.983, 21.731], [7.998, 9.232, 21.726], [8.402, 8.22, 18.355], [2.745, 6.47, 23.495], [1.532, 0.402, 14.365], [2.74, 1.216, 23.479], [0.994, 3.985, 21.736], [6.248, 6.468, 23.489], [6.203, 9.183, 18.111], [9.765, 9.18, 15.854], [4.49, 3.98, 21.726], [7.993, 2.512, 23.118], [9.742, 3.66, 23.551], [4.352, 1.216, 19.374], [2.802, 2.351, 18.867], [0.99, 6.512, 21.541], [8.524, 7.209, 16.129], [4.428, 10.266, 17.961], [5.855, 3.677, 14.253], [7.893, 2.713, 13.822], [2.891, 7.849, 19.57], [5.517, 7.1, 15.641], [8.376, 9.903, 11.778], [0.499, 9.089, 14.202], [8.162, 1.864, 16.053], [4.427, 4.844, 18.033], [4.339, 7.776, 14.067], [2.145, 0.932, 12.28], [8.143, 5.469, 11.898], [1.106, 7.839, 10.918], [4.373, 10.417, 11.559], [4.576, 8.36, 11.794], [7.958, 0.326, 17.768]]}, "structure_after_r2SCAN": {"cell_angstrom": [10.5, 10.5, 29.0], "elements": "Si O O Si O O Si O O O O O O O O O O O Si Si O Si O O O O Si Si O O Si O O Si Si O Si O Si Si O O O O Si Si O O O O O O O Si Si O O O Si Si Si O O Si O O O Si O O O Si O O O O Hf O O O O Hf O O O O Hf O O O O O O Hf O Hf O O Hf O O O O Hf Hf Hf Hf Hf O Hf Hf Hf Hf O Hf Hf Hf O Hf O O O O Hf O Hf O O O O O O O O O O Hf O O Hf O Hf O O Ca O Ca O O In O In Ca O O Ca O Ca O Ca O", "tags": "00100110100011011001000010011011101100100111100001101101110010010111010111121121111211222212122221221222112121112122112211122111221212221122211211111111111111111", "positions_angstrom": [[9.808, 4.388, 6.245], [6.827, 3.411, 8.039], [7.119, 7.64, 12.232], [0.954, 9.727, 6.692], [6.502, 7.398, 5.696], [5.077, 6.573, 9.995], [2.971, 4.467, 9.369], [2.878, 5.903, 8.601], [8.598, 7.754, 10.02], [0.759, 0.532, 5.706], [5.803, 4.938, 6.248], [9.678, 7.114, 7.7], [5.54, 5.621, 12.378], [-0.541, 1.278, 17.13], [9.866, 4.404, 7.859], [3.152, 8.225, 9.688], [0.655, 9.922, 11.089], [4.779, 7.23, 7.533], [6.358, 0.833, 6.68], [9.76, 0.189, 11.198], [8.28, 4.0, 5.85], [10.03, 7.358, 6.137], [0.396, 3.266, 5.752], [7.738, 0.859, 7.579], [6.09, 4.123, 10.489], [0.888, 8.255, 6.011], [6.811, 3.658, 6.442], [8.548, 8.182, 11.636], [2.522, 5.454, 14.103], [4.859, 0.7, 7.396], [10.504, 4.184, 9.304], [1.869, 7.761, 15.235], [7.331, 5.676, 14.165], [3.263, 0.778, 7.83], [5.783, 3.145, 9.244], [3.423, 4.838, 10.909], [3.914, 7.117, 8.876], [10.159, 9.804, 7.714], [9.349, 2.686, 17.878], [6.037, 6.415, 6.891], [4.265, 3.652, 8.857], [9.936, 3.906, 12.822], [5.756, 1.654, 9.833], [1.554, 3.703, 9.24], [5.005, 5.233, 10.914], [0.844, 1.93, 6.557], [7.196, 6.24, 8.05], [6.655, 10.052, 5.699], [10.175, 5.834, 5.57], [3.938, 2.112, 11.81], [9.433, 3.4, 10.254], [2.39, 1.992, 7.12], [2.124, 7.794, 12.682], [4.427, 1.096, 10.65], [7.415, 8.677, 6.093], [9.834, 7.6, 12.401], [0.035, 5.458, 10.438], [3.264, 0.98, 9.441], [9.21, 0.554, 8.226], [8.287, 7.394, 8.468], [9.413, 2.4, 13.301], [6.299, 2.237, 5.835], [8.869, 8.301, 5.449], [2.738, 7.051, 14.015], [10.222, 1.77, 7.757], [10.121, 1.453, 12.152], [6.511, 7.858, 15.913], [7.1, 6.055, 12.671], [7.6, 8.695, 7.736], [9.079, 0.591, 9.798], [2.43, 9.941, 7.36], [9.484, 4.567, 11.432], [5.453, 1.667, 18.368], [0.768, -0.845, 17.147], [5.715, 4.384, 19.293], [5.689, 8.072, 22.972], [5.751, 3.261, 16.962], [10.013, 1.92, 14.714], [2.191, 8.075, 22.974], [-0.183, 3.854, 17.368], [6.856, 5.034, 16.932], [9.3, 8.795, 17.442], [9.355, 1.954, 19.337], [3.935, 5.669, 20.97], [0.059, 7.223, 17.756], [1.802, 5.568, 16.944], [3.934, 1.672, 22.546], [9.187, 5.633, 22.931], [0.437, 8.394, 21.161], [2.187, 2.82, 22.984], [5.92, 1.914, 15.532], [5.685, 0.379, 22.917], [4.848, 4.274, 15.18], [2.188, 9.509, 21.441], [0.43, 0.424, 20.961], [5.689, 9.51, 21.444], [3.933, 0.419, 20.96], [2.143, -0.7, 19.407], [9.188, 9.514, 21.447], [9.189, 8.077, 22.979], [9.104, 4.832, 19.293], [3.938, 8.392, 21.155], [7.438, 0.423, 20.965], [3.939, 6.926, 22.551], [0.532, 0.479, 18.875], [7.276, 0.786, 18.878], [0.435, 1.672, 22.551], [2.819, 4.319, 15.765], [5.682, 2.82, 22.974], [0.589, 5.409, 18.671], [7.253, 5.685, 18.9], [1.1, 1.11, 15.855], [7.44, 6.926, 22.551], [5.586, 6.937, 19.053], [5.686, 4.26, 21.45], [2.186, 4.261, 21.456], [3.864, 5.573, 18.805], [7.76, 2.492, 17.491], [0.438, 6.928, 22.556], [9.185, 0.381, 22.922], [2.171, 4.385, 19.396], [9.314, -0.697, 19.231], [2.256, 2.541, 15.123], [9.187, 4.263, 21.457], [7.441, 5.672, 20.969], [2.159, 7.877, 17.334], [4.1, 6.871, 17.035], [5.756, -0.683, 19.293], [7.438, 3.146, 21.164], [7.441, 8.394, 21.158], [7.936, 7.406, 18.012], [2.188, 5.633, 22.927], [1.303, -0.098, 14.291], [2.183, 0.378, 22.912], [0.436, 3.147, 21.169], [5.69, 5.63, 22.922], [5.742, 8.365, 17.668], [9.312, 8.53, 15.396], [3.933, 3.143, 21.159], [7.436, 1.674, 22.551], [9.185, 2.823, 22.983], [3.793, 0.401, 18.719], [2.15, 1.277, 17.697], [0.433, 5.674, 20.973], [8.454, 6.374, 15.896], [3.894, 9.393, 17.434], [5.544, 2.772, 13.523], [7.838, 2.242, 13.333], [2.328, 6.944, 19.049], [5.425, 6.258, 15.344], [8.566, 9.78, 11.854], [0.319, 8.596, 13.992], [7.862, 0.928, 15.452], [3.907, 3.957, 17.491], [4.306, 7.434, 13.998], [2.085, 0.791, 12.387], [8.126, 5.378, 11.621], [1.124, 7.731, 10.677], [4.589, 10.199, 11.378], [4.53, 8.183, 11.836], [7.491, -0.442, 17.316]]}, "run_times": ["melt and quench of 2 cells with the learned potential PET-MAD, 64 runs (161 atoms): 2,178 to 7,550 s each on 4 vCPUs (AMD EPYC, Intel Xeon).", "r²SCAN relaxation, 127 runs (161 atoms): 115 to 838 s each on 16 vCPUs (AMD EPYC, Intel Xeon).", "HSE06 single point, 4 runs (161 atoms): 594 to 730 s each on 16 vCPUs (AMD EPYC)."]}